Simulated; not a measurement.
{"material": "amorphous Al₅₅Si₄₅ oxynitride with 28% N", "family": "silicate, aluminate and oxynitride glasses", "design": {"Al": 55, "Mg": 0, "Sr": 0, "La": 0, "Y": 0, "Sc": 0, "Ta": 0, "Ti": 0, "nitrogen": 28}, "nominal_atomic_percent": {"Al": 21.89, "Si": 17.91, "O": 43.35, "N": 16.86}, "method": "A learned potential (a NEP fitted to r²SCAN) cooled 16 melts of about 399 atoms from 3734 K at 7 K/ps in LAMMPS. Anions were kept from pairing in the melts, and any percentage of N in the name is of the anions. The densities and neighbours are the potential's, at 300 K, over the 16 that stayed amorphous. The mean coordination counts the anions around a cation, which lie within 2.4 Å of Al and 2.1 Å of Si, or 0.1 Å more for nitrogen. The neighbours are counted in the same way. The rest are means over small cells, which the potential quenched faster. r²SCAN in the DFT code relaxed the atoms without spin, in a cell whose volume the potential had set, and HSE06 was run on the result. A gap lies between a cell's highest filled and lowest empty levels at Γ, so tail and defect states count. The formation energy is from the elements' crystals and O₂ and N₂ molecules, with no correction. The quench is many orders of magnitude faster than any real melt's, and the glass has no hydrogen or pores, so a deposited film may be denser or lighter. This composition may crystallise, unmix or lose nitrogen when it is really melted.", "check_against_measurements": {"summary": "This method's density was compared with 56 measurements on bulk silicate, aluminate and oxynitride glasses, of which 23 were new after the potential's last refit. It was 4% low on average and 11% low at worst, in the only glass with Ta, and a change between two glasses was off by 3.7% (root mean square). Only one glass had Ti, and every one with nitrogen also had Mg, Sr, Sc, Y or La. The number density is the same quantity over the known mean mass, so it has the same errors. No deposited film was compared, and nor was any gap, formation energy or coordination number.", "properties": {"density": {"bar": "met", "least_change_taken_as_resolved": "8%"}, "number density": {"bar": "met", "least_change_taken_as_resolved": "8%"}}}, "density_g_per_cm3": {"mean": 2.789, "standard_error": 0.008}, "atoms_per_nm3": {"mean": 83.008, "standard_error": 0.237}, "mean_coordination": {"mean": 4.161, "standard_error": 0.007}, "formation_energy_ev_per_atom": {"mean": -2.436, "standard_error": 0.003}, "r2scan_gap_ev": {"mean": 3.546, "standard_error": 0.083}, "hse06_gap_ev": {"mean": 4.477, "standard_error": 0.084}, "each_glass_density_g_per_cm3": [2.836, 2.76, 2.786, 2.836, 2.793, 2.76, 2.73, 2.761, 2.768, 2.808, 2.806, 2.784, 2.792, 2.751, 2.828, 2.818], "neighbours": {"Al": {"O": {"number": 3.162, "distance_angstrom": 1.833}, "N": {"number": 1.13, "distance_angstrom": 1.894}}, "Si": {"O": {"number": 2.361, "distance_angstrom": 1.651}, "N": {"number": 1.641, "distance_angstrom": 1.722}}}, "small_cells": {"asked": 6, "relaxed": 6, "with_hse06": 6, "whose_relaxation_ended_early": 0, "with_crystalline_order": 0}, "run_times": ["a learned potential's quench at 7 K/ps in LAMMPS, 4 melts to a run, 4 runs (400 to 402 atoms): 3,743 to 3,953 s each on 4 vCPUs (AMD EPYC).", "a learned potential's quench of 6 small cells in LAMMPS (78 atoms): 252 s on 4 vCPUs (AMD EPYC).", "r²SCAN relaxation, 6 runs (78 to 80 atoms): 16 to 34 s each on 16 vCPUs (AMD EPYC).", "r²SCAN single point, 6 runs (78 to 80 atoms): 5 to 9 s each on 16 vCPUs (AMD EPYC, Intel Xeon).", "HSE06 single point, 6 runs (78 to 80 atoms): 11 to 33 s each on 16 vCPUs (AMD EPYC, Intel Xeon)."]}